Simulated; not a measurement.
{"step": "TaCp2* + H* → Ta(Cp)* + CpH*", "abbreviations": {"CpH": "cyclopentadiene, C5H6", "Cp": "cyclopentadienyl, C5H5"}, "face": "TaSi₂(10-12)", "about": "Part of a network of reactions for the thermal atomic layer deposition of TaSi2 on itself. The slab was cut from the crystal at rev-vdW-DF2's lattice (a = 4.800, c = 6.586 Å), and is 7.6 Å thick, with its lowest 52% of atoms held and Si outermost. In rev-vdW-DF2 it had the lowest surface energy of 24 endings of 6 low-index faces that aren't polar, each in its smallest cell, at chemical potentials midway between those of the film's equilibria with its two neighbouring solids. In rev-vdW-DF2's tests of this slab with Cl, CO and an adatom, a finer k-mesh than the energies' moved an energy of adsorption by up to 0.009 eV (0.6%), a wider cell (where the site was the same) by 0.01 eV (0.7%), and more held layers by 0.06 eV (3.8%), where the percentages are of those energies' mean size.", "method": "Plane-wave PAW DFT in our DFT code. rev-vdW-DF2 made the structures and vibrations, from starts that learned potentials proposed, and r²SCAN+rVV10, optB88-vdW and RPBE are single points on those structures. optB88-vdW is close kin to rev-vdW-DF2, so their agreement shows little, and RPBE has no dispersion, so it binds large fragments too weakly. A star marks what is adsorbed. Each fragment is alone in its cell on a clean face, where a film that grows is crowded and rough. Energies are electronic, with no zero-point energy unless they say so. The slab is Ta36Si80, with its lowest 60 atoms held, in a cell of 2.04 nm² by 25 Å, with a dipole correction. Its k-mesh is 2×2 shifted for structures and 2×2 shifted for energies, which are extrapolated from a Gaussian smearing of 0.2 eV. Each energy had a search for lower electronic states. rev-vdW-DF2's also tested for a magnet, and the other methods have spin only where it found one. Wavenumbers are with the slab held still, so by the reduced mass the stretch of a bond to one of its atoms is too low, by up to about half where that atom is much the lighter. Reactants and products are each at their lowest found, and apart, from runs that aren't among those timed here. Atoms count as bonded within 1.22 times the sum of their covalent radii plus 0.1 Å, and hollows of different stacking aren't told apart.", "search": "The learned potential PET-MAD began 64 scans, and refined the lowest, which it also tried at 24 other places. Another learned potential climbed from 32 copies of the lowest tops. A second search began from a low pose of TaCp2* that DFT had relaxed. DFT tried 1 of the lowest paths, and a lower one may exist. Moves between sites and conformers are taken to be faster than the step. One calculator jumped between all these structures, which is the likely cause of any warning on its trajectory's energy.", "known_errors": ["Against 15 barriers of small molecules on Ru, Rh, Ir and NiAl, derived from measurements (three are those of functionals that match molecular beams, one of them RPBE), the mean absolute error was 0.41 eV (46% of the mean size) in rev-vdW-DF2, 0.50 (55%) in r²SCAN+rVV10, 0.35 (39%) in optB88-vdW and 0.16 (18%) in RPBE. On average rev-vdW-DF2 put the 7 from the gas 0.56 eV (77%) too low, the 5 splittings on the surface 0.29 eV (31%) too low and the 3 recombinations 0.28 eV (22%) too high. In rev-vdW-DF2, 29 differences between them of over 0.2 eV (0.87 on average) were 58% off, and 86% had the right sign. So rev-vdW-DF2 missed our pass mark (0.2 eV and 25%, with differences under 50% off and 85% right in sign). RPBE met it. Trends between faces are barely tested. No measured case had a halogen, a precursor or a large ligand, or was on Mo or a silicide.", "In all 26 whole reactions that were checked against tabulated enthalpies (of metal halides, carbonyls and RuO₄), all four methods put the way from the gaseous precursor to the film too far uphill, by a mean 1.6 to 1.9 eV a molecule (47% to 57% of the mean size). Their spread doesn't show this error, and how it's shared among the steps is unknown.", "A random 162 steps were searched again on PET-MAD alone, about three times as hard and from another seed. In rev-vdW-DF2 its top was over 0.1 eV lower (about 14% of a typical barrier) in 24, and that much higher in 11. Only 10 of the lower ones were converged saddles that lead to the products, and those were at most 0.5 eV lower.", "As a test of the program alone, VASP made r²SCAN+rVV10 single points on the same structures for 1099 steps of smaller fragments without spin. Its barriers differed from our DFT code's by a mean 0.004 eV (0.6% of their mean size), and by at most 0.03."], "outcome": "The top is a saddle that was converged on DFT's forces, with a negative curvature along its mode. DFT relaxations from its two sides gave the structures before and after it. Those could stop at 0.05 eV/Å, so either may be a shelf and no true minimum. It's the highest point of a path of several stages, not all of which DFT followed.", "top_above_the_reactants_eV": {"rev-vdW-DF2": 1.05, "r²SCAN+rVV10": 1.23, "optB88-vdW": 1.03, "RPBE": 1.3, "range": "0.27 eV, 23% of their mean size (0.20 eV without RPBE)"}, "reaction_energy_eV": {"rev-vdW-DF2": -1.27, "r²SCAN+rVV10": -1.37, "optB88-vdW": -1.18, "RPBE": -1.37, "range": "0.19 eV, 15% of their mean size (0.19 eV without RPBE)", "signs": "agree"}, "rates": {"about": "By transition-state theory, at kT/h over the highest in free energy of the top and the two sides, with no tunnelling, diffusion or count of equivalent paths. Where two fragments meet, a constant is per site, and is to be multiplied by both coverages. The adsorbate's atoms vibrate harmonically on a rigid slab, with imaginary modes and those under 50 cm⁻¹ raised to that, which understates the entropy of what is loosely bound.", "°C": [200, 300, 400], "forward": {"rev-vdW-DF2_zero_point_change_to_the_top_eV": -0.09, "rev-vdW-DF2_prefactor_over_the_top_at_300_°C_per_s": "5.5e+12", "log10_rate_constant_per_s": {"rev-vdW-DF2": [2.4, 4.3, 5.6], "r²SCAN+rVV10": [0.6, 2.8, 4.3], "optB88-vdW": [2.7, 4.5, 5.8], "RPBE": [-0.2, 2.1, 3.7], "range": [2.9, 2.4, 2.1], "range_without_RPBE": [2.1, 1.7, 1.5]}}, "backward": {"rev-vdW-DF2_zero_point_change_to_the_top_eV": -0.25, "rev-vdW-DF2_prefactor_over_the_top_at_300_°C_per_s": "1.7e+13", "log10_rate_constant_per_s": {"rev-vdW-DF2": [-9.0, -5.0, -2.2], "r²SCAN+rVV10": [-11.9, -7.5, -4.3], "optB88-vdW": [-7.8, -4.0, -1.4], "RPBE": [-12.7, -8.1, -4.8], "range": [4.9, 4.1, 3.4], "range_without_RPBE": [4.1, 3.5, 2.9]}}}, "in_rev-vdW-DF2": {"apart": {"TaCp2*": "Ta to 4 Si and 1 Ta; C to 1 Ta; H to 1 Ta", "H*": "H to 1 Si and 1 Ta", "Ta(Cp)*": "Ta to 5 Si and 2 Ta", "CpH*": "C to 1 Ta (×2); C to 1 Si (×2)"}, "along_the_path": {"before": {"eV_against_the_top_on_the_structures_mesh": -0.36, "parting_Ta1–C12_Å": 2.3, "forming_C20–H22_Å": 2.34, "bonded": "Ta to 3 Si and 1 Ta; C to 1 Si and 1 Ta; C to 1 Ta; H to 2 Ta"}, "top": {"eV_against_the_top_on_the_structures_mesh": 0.0, "parting_Ta1–C12_Å": 2.31, "forming_C20–H22_Å": 1.76, "bonded": "Ta to 3 Si and 1 Ta; C to 1 Si; C to 1 Ta; H to 1 Ta; H to 2 Ta"}, "after": {"eV_against_the_top_on_the_structures_mesh": -0.61, "parting_Ta1–C12_Å": 2.29, "forming_C20–H22_Å": 1.14, "bonded": "Ta to 3 Si and 1 Ta; C to 1 Si; C to 1 Ta; H to 1 Ta"}}, "at_the_top": {"bonds_to_the_slab_Å": {"Ta1–Si(s)": [2.55, 2.57, 2.6], "Ta1–Ta(s)": [3.16], "C18–Si(s)": [1.95], "C20–Ta(s)": [2.39], "H21–Ta(s)": [2.27], "H22–Ta(s)": [1.89, 2.04]}, "own_bonds_Å": {"Ta1–C2": 2.43, "Ta1–C4": 2.43, "C2–C4": 1.42, "Ta1–C6": 2.42, "C4–C6": 1.42, "Ta1–C8": 2.41, "C6–C8": 1.42, "Ta1–C10": 2.42, "C2–C10": 1.42, "C8–C10": 1.43, "Ta1–C12": 2.31, "C12–C14": 1.49, "C14–C16": 1.36, "C16–C18": 1.49, "C12–C20": 1.49, "C18–C20": 1.51}, "bader_charge_e": -0.42, "bader_charges_e": {"Ta1": 1.34, "C2": -0.15, "C4": -0.14, "C6": -0.15, "C8": -0.15, "C10": -0.14, "C12": -0.29, "C14": -0.07, "C16": -0.05, "C18": -0.57, "C20": -0.22}, "work_function_eV": {"clean": 4.95, "with_it": 4.32}, "d_band_centre_of_the_bonded_atoms_when_clean_eV": 0.59, "largest_move_of_a_slab_atom_Å": 0.34, "wavenumbers_cm-1": "531i 50 66 71 84 105 116 134 146 177 241 278 299 302 320 337 528 548 585 592 642 659 724 766 797 800 803 821 823 829 857 877 891 894 897 947 957 1000 1005 1008 1033 1053 1056 1094 1117 1152 1168 1206 1247 1320 1347 1354 1360 1417 1421 1503 2705 2854 2913 3077 3104 3117 3124 3137 3143 3154", "structure_Å": "Ta1 0.00 0.00 1.35; C2 -1.22 0.53 3.39; H3 -1.39 1.56 3.67; C4 -2.08 -0.26 2.58; H5 -3.02 0.06 2.14; C6 -1.50 -1.55 2.44; H7 -1.91 -2.39 1.88; C8 -0.27 -1.56 3.17; H9 0.41 -2.41 3.25; C10 -0.11 -0.28 3.76; H11 0.72 0.03 4.38; C12 2.19 0.34 1.99; H13 2.23 -0.48 2.73; C14 2.25 1.70 2.58; H15 1.50 2.12 3.26; C16 3.37 2.37 2.21; H17 3.63 3.39 2.50; C18 4.24 1.50 1.37; H19 5.22 1.27 1.84; C20 3.39 0.29 1.10; H21 3.91 -0.71 1.12; H22 2.45 0.61 -0.35; Ta(s) 0.85 0.72 -1.61; Si(s) -1.54 -0.44 -0.66; Si(s) 1.17 -1.65 -0.28; Si(s) -0.94 2.03 0.12; Si(s) 4.79 2.18 -0.37; Ta(s) 3.80 -0.48 -1.13"}}, "notes": ["Whatever has over nine atoms other than H is in a wider cell than the rest. Each energy is taken against its own cell's clean slab."], "run_times": ["a search for a fragment's poses with the learned potential PET-MAD (137 atoms): 1,370 s on 16 vCPUs (Intel Xeon).", "a search for a step's saddles with the learned potential PET-MAD, 3 runs (138 atoms): 8,077 to 9,206 s each on 16 vCPUs (AMD EPYC, Intel Xeon).", "rev-vdW-DF2 search for a saddle and its ends in our DFT code, with the learned potential PET-MAD choosing the steps, 4 runs (138 atoms): 1,950 to 33,274 s each on 16 vCPUs (AMD EPYC, Intel Xeon).", "rev-vdW-DF2 relaxation of a slab in our DFT code (116 atoms): 125 s on 16 vCPUs (AMD EPYC).", "rev-vdW-DF2 single point on a slab in our DFT code, with a search for lower electronic states, 3 runs (116 to 138 atoms): 76 to 612 s each on 16 vCPUs (AMD EPYC, Intel Xeon).", "r²SCAN+rVV10 single point on a slab in our DFT code, with a search for lower electronic states, 2 runs (116 to 138 atoms): 307 to 625 s each on 16 vCPUs (AMD EPYC, Intel Xeon).", "optB88-vdW single point on a slab in our DFT code, with a search for lower electronic states, 2 runs (116 to 138 atoms): 67 to 90 s each on 16 vCPUs (AMD EPYC).", "RPBE single point on a slab in our DFT code, with a search for lower electronic states, 2 runs (116 to 138 atoms): 66 to 79 s each on 16 vCPUs (AMD EPYC, Intel Xeon).", "searches for saddles and their ends with a learned potential, and not DFT (138 atoms): 27 s on one shared H100.", "rev-vdW-DF2 force constants of an adsorbate by finite differences in our DFT code, 4 runs (138 atoms): 1,276 to 1,917 s each on 16 vCPUs (AMD EPYC, Intel Xeon)."]}